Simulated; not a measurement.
{"formula": "Zr6NbIr5", "space_group": "Cmmm", "property": "optical response and colour of a metal", "method": {"name": "r²SCAN", "program": "dft", "known_error": "In our tests on 21 metals, its reflectance near 633 nm missed the measured one by 4 percentage points in the median, but by 19 to 28 in copper, TiN and AuAl₂, and in an earlier test by 38 in VN."}, "notes": ["The spectrum is that of independent particles, without local fields or spin–orbit coupling. The free electrons' damping isn't calculated, but taken as 0.1 eV. The transitions between bands are smeared by 0.1 eV, and their lifetimes, which would smooth peaks and dips, are left out.", "A reflectance is a flat surface's at normal incidence, and the colour is that of its mirror reflection in daylight. They and ε are means over polarisations. The film is free-standing and has that mean ε, and the sunlight is AM1.5G. The sphere is far smaller than the wavelength, and a value for a range is a mean over photon energy.", "The lowest plasmon is taken as the first energy at which ε₁ rises through zero with an ε₂ under 2, or under 5 if that zero is sharp. The strongest peak of energy loss can lie far higher. Over 8 eV ε₁ often grazes zero, so the plasmon can be many eV wide, and another zero could have counted. Its energy hasn't been tested against measurement."], "values": {"unscreened_plasma_energy_of_free_electrons_eV": 4.31, "least_unscreened_plasma_energy_over_polarisations_eV": 4.0, "polarisation_of_plasmon_and_onset": "along c", "lowest_plasmon_eV": 11.85, "interband_onset_eV": null, "reflectance_percent": {"450 nm": 54, "550 nm": 58, "633 nm": 60, "650 nm": 61}, "permittivity_at_633_nm": {"ε1": -4.0, "ε2": 26}, "interband_ε2": {"0.5 eV": 77, "0.75 eV": 58, "1 eV": 46, "1.25 eV": 37, "1.5 eV": 34, "2 eV": 25, "3 eV": 15, "5 eV": 13}, "plasmonic_quality_−ε1/ε2_at_633_nm": 0.16, "colour_CIELAB": {"L*": 81, "a*": 1, "b*": 4, "C*": 4}, "sunlight_absorbed_by_an_opaque_piece_percent": 38, "daylight_through_a_10_nm_film_percent": 19, "width_of_hyperbolic_range_eV": 0.0, "absorption_of_a_small_sphere_in_water_um2_per_um3": {"400 to 700 nm": 14, "700 to 1350 nm": 4.0}, "mean_interband_ε2_from_800_to_2500_nm": 47}, "structure": {"cell": {"a": 4.63, "b": 13.898, "c": 6.721}, "sites": [["Zr", "4k", 0, 0, 0.2519], ["Zr", "8n", 0, 0.3328, 0.2505], ["Nb", "2b", 0.5, 0, 0], ["Ir", "2c", 0.5, 0, 0.5], ["Ir", "4i", 0, 0.1682, 0], ["Ir", "4j", 0, 0.1682, 0.5]], "relaxed_in": "r²SCAN", "starting_structure": "a calculated one from the Alexandria database"}, "ground_state": {"method": "r²SCAN", "program": "dft", "energy_above_hull_meV_per_atom": 70, "magnetic_order": "none"}, "notes_on_the_results": {"notes": ["The free electrons' plasma energy is 4.31 eV (4.1 along a, 4.0 along b and 4.8 along c). The plasmon is given for light polarised along c, where the crystal conducts best. That polarisation's ε₁ first rises through zero at 2.06 eV, but with an ε₂ of 21 that is too damped to count as a plasmon. The lowest zero that is sharp, or has little loss, is the plasmon at 11.85 eV.", "Up to 8 eV, the mean ε₂ of the transitions between bands has a local peak of 17 at 4.4 eV. For light polarised along c, the ε₂ of the transitions between bands is already over 1 at 0.3 eV, the lowest energy that is looked at, so no onset is given. A clear window, in which it stays under 1 just above the plasmon, is looked for only where the plasmon lies under 5 eV.", "At 633 nm, depending on the polarisation, it reflects 61% along a, 64% along b and 55% along c, a contrast of 8 points by the unrounded values.", "The absorption of a small sphere of it in water has no strong, clear peak between 0.5 and 5 eV, but rises to 40 μm² per μm³ by 5 eV. The sphere's plasmon needs ε₁ near −3.5 and a small ε₂.", "From 1.25 eV to 1.52 eV, ε₁ is negative for one polarisation and positive for another, and that is the widest of several such stretches. But to count as hyperbolic it has to be larger in size than ε₂ in both, and no such range is 0.05 eV wide. Within that stretch it comes nearest at 1.36 eV, where ε is 1.2 + 36i along a, 1.6 + 38i along b and −11 + 35i along c."]}, "run_times": {"this_property": ["r²SCAN single point with independent-particle optics (12 atoms, 320 k-points, 80-point k-mesh for the optics, 211 bands, k·p interpolation between the k-points): 4.0 min on 4 vCPUs (Intel Xeon)."]}}